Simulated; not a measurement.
{"formula": "KHF2", "space_group": "I4/mcm", "property": "point defect", "of": {"defect": "Cl on F's site"}, "method": {"name": "DD-RSH-CAM supercell at one k-point, with the atoms held where r²SCAN left them after a search in PBEsol, and corrected for its size", "program": "VASP 6.6.1, with our DFT code for the band gap and the permittivities, and pydefect 0.10.1 for the correction"}, "notes": ["Charges from +2 to −2 were calculated, in a supercell of 64 atoms whose images lie 10.4 Å apart. There, at one mean-value k-point, away from Γ, VASP relaxed 15 defect structures with PBEsol, and then, with r²SCAN, the best at each charge that the defect held. A relaxation stops, often at its first step in the second functional, once it is predicted to gain under 4 meV more in the first or 8 meV in the second, and that gain is counted. One that runs out of steps may have up to 50 meV left. The size correction (after Kumagai and Oba) uses a static permittivity of 4.5 to 6.9 by axis.", "An electron that might trap itself beside it wasn't sought. Only the nearest neighbours are listed, so longer bonds may be left out.", "The remaining notes are on the crystal's structure and ground state.", "The gap of a halide in r²SCAN is typically 25 to 35% too narrow, by our tests."], "caution": "Some of these results are doubtful; see the notes after them.", "structure": {"cell": {"a": 5.615, "c": 6.731}, "sites": [["K", "4a", 0, 0, 0.25], ["H", "4d", 0, 0.5, 0], ["F", "8h", 0.1434, 0.6434, 0]], "relaxed_in": "r²SCAN", "starting_structure": "a measured one from the Crystallography Open Database"}, "values": {"host_band_gap_eV": 14.03, "stable_charges": [2, 0], "transition_levels": [{"charges": "+2/0", "above_valence_band_eV": 5.0, "below_conduction_band_eV": 9.03}]}, "ground_state": {"method": "r²SCAN", "program": "our DFT code", "energy_above_hull_meV_per_atom": 0, "magnetic_order": "none"}, "notes_on_the_results": {"notes": ["VASP then ran DD-RSH-CAM on three of the defect's structures and on the perfect cell, with the atoms held. Those are the states that were stable in r²SCAN or might become so, and the hybrid hasn't tested any other charge. The valence-band top is the perfect cell's highest level, moved by r²SCAN's step from its k-point to the true top, and the gap of 14.0 eV is DD-RSH-CAM's by our DFT code. DD-RSH-CAM's share of exact exchange falls from 100% at short range to 53% at long range, which is the inverse of the crystal's electronic permittivity, and is half way between at 0.3 Å.", "As the Fermi level rises through the gap, the defect's charge goes from +2 to 0. (+2/0) lies 5.00 eV above the valence-band top and 9.03 eV below the conduction-band bottom. It takes more than one electron at once (negative U), and there the charge +1 lies 0.29 eV higher. No negative state was found to be stable in the gap.", "Counting from the valence-band top, the study from r²SCAN's energies, in HSE06's gap of 9.4 eV, has (+2/0) at 1.86 eV. That puts (+2/0) 7.53 eV below HSE06's conduction-band bottom.", "At a charge of 0, it has 1 H at 1.61 Å, where F had 1 H at 1.14 Å. At a charge of +2, it has 1 H at 1.67 Å and 2 F at 1.83 to 1.86 Å, where F had 1 H at 1.14 Å, and lies 0.6 Å off the site, and 3 H atoms have moved 1.0 to 1.1 Å off their sites.", "At a charge of +2, DD-RSH-CAM leaves a force of 2.6 eV/Å, net of any in the perfect cell, on an atom, so that state might gain up to some tenths of an eV by relaxing.", "In the study in r²SCAN, the last hole at a charge of +2 is bound hardly more deeply, if at all, than one that traps itself in the perfect crystal, which gains 2.24 eV with its self-interaction avoided. So it may belong or pass to the host, and that charge may not be stable. In our tests on seven alkali halides, DD-RSH-CAM's gap was within 0.45 eV of the measured one in five, and 0.8 and 1.3 eV too wide in the two fluorides. So this gap may be too wide, and levels may lie nearer one edge or both than is given."], "on_the_method": {"known_error": "This sort of defect wasn't checked systematically, but donors' levels deeper than 0.1 eV were 0.4 eV from measured ones on average, and anion vacancies' 0.2 eV."}}, "run_times": {"this_property": ["Our DFT code, r²SCAN DFPT permittivity and Born charges with their ground state (8 atoms, 5×5×5 k-mesh, further k-points of its own for the field's response): 7 s on 4 vCPUs (AMD EPYC).", "Our DFT code, RPA@r²SCAN dielectric matrix at one q-point with its ground state (8 atoms, 4 k-points, 952 empty bands, 150 eV screening cutoff): 6 s on 16 vCPUs (AMD EPYC).", "Our DFT code, DD-RSH-CAM single point (8 atoms, 75 k-points): 13 s on 16 vCPUs (AMD EPYC).", "Our DFT code, DD-RSH-CAM's screened stand-in single point with band energies (8 atoms, 75 k-points, bands at 1 k-point): 16 s on 16 vCPUs (AMD EPYC).", "Our DFT code, r²SCAN single point (8 atoms, 5×5×5 k-mesh): 5 s on 4 vCPUs (AMD EPYC).", "Our DFT code, HSE06 single point with band energies, 2 runs (8 atoms, 75 k-points): 11 s (bands at 1 k-point) and 13 s (bands at 2 k-points) on 16 vCPUs (AMD EPYC).", "Our DFT code, r²SCAN single point with band energies (8 atoms, 6×6×6 k-mesh, bands at 4 k-points): 6 s on 4 vCPUs (AMD EPYC).", "Our DFT code, r²SCAN DFPT Γ-point phonons, permittivity and Born charges with their ground state (8 atoms, 5×5×5 k-mesh, further k-points of its own for the field's response): 14 s on 16 vCPUs (AMD EPYC).", "pydefect, finite-size charge corrections, 17 runs: 2 to 3 s each on 4 vCPUs (AMD EPYC), summing to 43 s.", "Its runs, timed or not, include those on the perfect crystal, and the semilocal search for the defect's structures."]}}